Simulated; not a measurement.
{"title": "A matched pair for the selective deposition of Ru: Ru(EtCp)₂, with BuSH as the inhibitor, on O-covered W and on SiOCH", "precursor": "Ru(EtCp)₂ [bis(ethylcyclopentadienyl)ruthenium]", "inhibitor": "BuSH [butanethiol]", "series": ["Selective deposition: Ru(EtCp)₂ [bis(ethylcyclopentadienyl)ruthenium], after BuSH [butanethiol], on two surfaces. The first is each member in turn, and the second is methylated amorphous SiO₂ (a model of SiOCH), with 2.8 Si–CH₃ and 1.4 OH per nm²"], "method": "Plane-wave PAW DFT, on periodic slabs. Learned potentials quenched any glass and proposed the poses and paths, and r²SCAN+rVV10 refined the lowest, so it gives the structures, bond lengths and charges. The other functionals' energies are single points on those structures, with hybrids only where the slab has a gap. A lower pose or path may exist, and only a few sorts of first reaction were searched. On a layer those were up to three sorts at what is left of the surface, and one attack on the inhibitor.", "known_errors": "Such calculations failed our test of whether they predict a measured selectivity. A kinetic rule, which we fixed beforehand, turned their energies into a call of growth on one surface, on the other, or with no selectivity. It was right for 22 of 50 published cases (44%), where always saying “no selectivity” is right for 25. Of the 25 selective cases it got 6 and had 3 backwards, and it called 9 of the other 25 selective. Where all the functionals agreed it was right for 19 of 38. On 24 further cases it got 11, as does that same guess. This tests the slabs, the energies and that rule together, and says nothing of any one energy's accuracy. The simpler comparisons of rates that are given here weren't tested themselves, and neither they nor the methods' agreement should be read as a forecast of whether or where a film grows. Each surface is one small, ideal patch, which is taken to stay as it is. A rate is that of the most reactive site that was found, however scarce, so a face with few such sites can seem as reactive as one with many. Steps, grain boundaries, dirt, later reactions, the precursor's decomposition in the gas and the growth of nuclei are left out, so a ratio of first steps' rates isn't a film's selectivity. This method's transition states missed our check against measurements: r²SCAN+rVV10 put 18 of 19, mostly of small molecules on silicon and metals, lower against the gas than experiments do, and was off by 0.38 eV on average (76% of their mean size, or 3.7 decades in a rate at 250 °C), and rev-vdW-DF2 by 0.30 eV (59%). A second check judged r²SCAN+rVV10's mean errors by pass marks that we fixed beforehand. Its measurements are mostly of small molecules, and its desorptions mostly of weakly bound ones, near 200 K. The 55 free-energy barriers to desorption from metals were 22% off, mostly too high, which passes, but is no better than guessing one value for all (rev-vdW-DF2 was 30% off, mostly too low, and misses). Without Au and Ag r²SCAN+rVV10's error is 32%, which would miss. The 31 on bare oxides and graphite were 18% off, which passes (rev-vdW-DF2 was 29% off, and misses). The 20 prefactors of desorption were 1.5 decades off, mostly too high, which only just passes, but is no better than guessing one value for all. The 16 free-energy barriers to a first reaction on metals were 26% off, mostly too low, which misses (rev-vdW-DF2 was 26% off, mostly too low, and misses). The 14 free-energy barriers to a layer's decomposition on metals were 51% off, mostly too high, which misses, and is no better than guessing one value for all (rev-vdW-DF2 was 50% off, and misses). The worst was four times too high, in a perfect layer that left its fragments no free site, and 3 more layers gave no value. The 10 chances that a precursor reacts at a collision were 4.2 decades off, too high in 8, which misses, and is no better than guessing one value for all (rev-vdW-DF2 was 4.0 decades off, too high in 8, and misses). About half of those references are our estimates from the dose that saturates a face, whereas the calculation is for its best site. The 12 chances that H₂ or CH₄ reacts at a collision with a metal were 1.6 decades off, too high in 12, which passes (rev-vdW-DF2 was 1.0 decades off, too high in 10, and passes). The 43 full layers' densities were 27% off, which misses. On metals the outcome was right for 42 of 43 molecules that react on heating, and 18 of 27 that leave whole, which misses. Another 5 of its slowest cases hadn't ended. No rate was checked for a precursor of Mo, Ru or Hf, on a native oxide, or for any precursor on a layer. The SiOCH slab may not be in its lowest form. ", "definitions": "Energies are electronic ones, in eV, with no zero-point term. A binding energy, a top and a reaction energy count from the surface and the molecule apart, and are negative where they lie lower. A reaction's top is its highest saddle, or what stands in for one, and its products may lie higher still. Its barrier is that top above the whole molecule's bound state, as it's given. No barrier was searched between that state and the gas or a path's start, so the desorption barrier is taken as the binding's size. A reaction's values are those of the site where its path was followed, and its product may lie lower at another. A table of the fastest reaction's rates takes each method's own fastest at each temperature. But on a layer each reaction's way in from the gas was followed too, and gives the top where it's the harder step. A layer's loss counts from the intact layer, with any co-reactant apart. It's that of one of the better-held molecules, so a weaker one may go sooner, and the last ones later. A method that has no value for it is given r²SCAN+rVV10's in the fates. Those and the uptakes are a freshly dosed layer's, before any co-reactant. A star marks what is bound to the surface, and ·H a molecule or ligand that has taken up a hydrogen.", "rates": {"about": "Rates are by transition-state theory, from each named method's energies on r²SCAN+rVV10's structures, with a value for each temperature. The spread is the range of the methods' logarithms. rev-vdW-DF2 and optB88-vdW are close kin, so their agreement shows little. Gases are ideal, with their translation, rigid rotation, symmetry number and spin. Calculated vibrations are r²SCAN+rVV10's harmonic ones, of the whole molecule and of the surface's light atoms that it engages. A small imaginary one counts as real, and any under 50 cm⁻¹ is raised to that. Estimated vibrations come from a rule of ours, which turns a gas's rigid motions into soft vibrations and is fitted to calculated ones, so their prefactors are only typical ones. On 919 calculated states, most of them outside that fit, it misses the free energy's thermal part by 12% on average (about 13-fold in a rate at 280 °C), and by far more with bulky ligands, so it's shifted to match a like calculated state where there is one. For a bulky precursor that is bonded or reacting on an insulator's layer, that shift instead comes from fits of ours to how tightly its structure is held, made on about 4,000 calculated states. With each face left out in turn, they miss those states' thermal part by 5% on average (about threefold in a rate at 250 °C). They're less sure in the most crowded states, and at a top that is no saddle. On a conductor's layer the same fits are used, and are less sure, since they were made on insulators. They're corrected there by half of their mean miss on the clean face, for that precursor or else for others. Every site is taken to cover 0.2 nm², to match the calculated one, to ignore its neighbours and to trap each molecule that strikes it while it's empty. Desorption follows from that by detailed balance. “At once” marks a constant over kT/h, about 10¹³ s⁻¹, where this theory fails and no spread is given. A reaction's rate is how fast an unreacted site is converted for good, if that were its only reaction. A product can fall back until its by-product leaves, or until a further step uses it up, which is assumed to take a second. Only the time that a site spends unreacted is counted, so a rate can exceed that step's. A layer's group that leaves as a molecule counts as lost only once it's in the gas. An H atom that splits off an arriving molecule on a metal is assumed not to return. The rate includes the wait for a molecule, so it can't exceed the collisions, and methods that all reach that limit may still differ on the barrier. Tunnelling, other conformers and a weakly bound molecule's free gliding are left out, so the spread isn't the whole error. These are single steps on an ideal face, and not rates of growth.", "celsius": [150, 250, 350], "pressures_Pa": {"precursor": 10, "inhibitor": 100}}, "surfaces": {"O-covered W": {"is": "W(110), with half a layer of O in threefold hollows (2×1)", "work_function_eV": {"r²SCAN+rVV10": 5.13}}, "SiOCH": {"is": "methylated amorphous SiO₂ (a model of SiOCH), with 2.8 Si–CH₃ and 1.4 OH per nm²", "note": "This is one patch of 1.5 nm² of one glass, whose sites differ from each other and from other patches'. It has strained small rings, and hollows about 5 Å deep. Its methyls are all on top, where a real low-k film also has them inside, and often pores.", "slab's_band_edges_from_the_vacuum_eV": {"r²SCAN+rVV10": {"highest_filled": -7.73, "lowest_empty": -1.43}, "HSE06-D3(BJ)": {"highest_filled": -8.57, "lowest_empty": -1.24}}}}, "precursor_on_the_clean_surfaces": {"O-covered W": {"cell": "1.13 nm², 72 atoms before the gas, 3×3 k-points and 540 eV", "whole_molecule": {"held_by": "no bond or hydrogen bond, going by distances", "shortest_distances_Å": {"its H to the face's W": 2.67}, "bader_charge_of_the_bound_molecule_e": 0.07, "binding_energy_eV": {"r²SCAN+rVV10": -1.05, "rev-vdW-DF2": -0.85, "optB88-vdW": -1.07, "spread": "0.22 eV (21%)"}, "vibrations": "calculated", "desorption": {"log10_prefactor_per_second_at_250_C": 17.2, "log10_rate_constant_per_second": {"r²SCAN+rVV10": [5.8, 8.0, 9.4], "rev-vdW-DF2": [8.1, 9.9, 11.0], "optB88-vdW": [5.4, 7.7, 9.2], "spread": [2.7, 2.2, 1.8]}}}, "fastest_reaction_by_r²SCAN+rVV10_at_250_C": {"equation": "Ru(EtCp)₂ → C₁₄H₁₇Ru* + H*, by C–H scission, on the face's metal atoms", "doubts": ["Some of these results are doubtful; see the notes after them."], "sort": "scission of one of its C–H bonds on the face's metal atoms", "lengths_at_its_top_Å": {"C–H, parting": 1.47}, "bader_charge_of_the_gas's_atoms_at_its_end_e": -0.69, "reaction_energy_eV": {"r²SCAN+rVV10": -1.48, "rev-vdW-DF2": -1.13, "optB88-vdW": -1.26, "spread": "0.35 eV (24%)"}, "vibrations": "calculated", "log10_prefactor_per_second_at_250_C": 12.4, "notes_on_the_results": {"doubts": ["By r²SCAN+rVV10 at 250 °C its H could return within a second, so its rate holds only if that H is carried off."]}}, "other_reactions": [{"equation": "Ru(EtCp)₂ → C₁₄H₁₇Ru* + H*, by C–H scission, with the H going to the face's O", "r²SCAN+rVV10": {"reaction_energy_eV": -0.87}, "notes_on_the_results": {"doubts": ["At 250 °C its product mostly falls back."]}}, {"equation": "Ru(EtCp)₂ → Ru(EtCp)* + EtCp*", "doubts": ["Some of these results are doubtful; see the notes after them."], "r²SCAN+rVV10": {"reaction_energy_eV": -1.91}, "notes_on_the_results": {"doubts": ["One of its bonds parts where no saddle was located, so its saddle is that of another stage.", "Its reaction energy is that of a lower form of the product, to which no way was calculated."]}}]}, "SiOCH": {"whole_molecule": {"held_by": "no bond or hydrogen bond, going by distances", "shortest_distances_Å": {"its C to the face's H": 2.1}, "bader_charge_of_the_bound_molecule_e": 0.03, "binding_energy_eV": {"r²SCAN+rVV10": -0.84, "rev-vdW-DF2": -0.77, "optB88-vdW": -1.1, "HSE06-D3(BJ)": -0.97, "ωB97M-V": -0.9, "spread": "0.33 eV (39%)"}, "vibrations": "calculated", "desorption": {"log10_prefactor_per_second_at_250_C": 17.3, "log10_rate_constant_per_second": {"r²SCAN+rVV10": [8.6, 10.3, 11.4], "rev-vdW-DF2": [9.3, 10.9, 11.9], "optB88-vdW": [5.5, 7.8, 9.3], "HSE06-D3(BJ)": [7.0, 9.0, 10.3], "ωB97M-V": [7.8, 9.6, 10.8], "spread": [3.8, 3.1, 2.6]}}}, "fastest_reaction_by_r²SCAN+rVV10_at_250_C": {"equation": "O–H* + Ru(EtCp)₂ → O–Ru(EtCp)* + EtCpH", "doubts": ["Some of these results are doubtful; see the notes after them."], "sort": "exchange of its EtCp with the face's O–H", "lengths_at_its_top_Å": {"O–H, parting": 1.24, "H–C, forming": 1.35, "Ru–O, forming": 2.17}, "reaction_energy_with_the_by_product_in_the_gas_eV": {"r²SCAN+rVV10": 1.98, "rev-vdW-DF2": 1.89, "optB88-vdW": 1.57, "HSE06-D3(BJ)": 1.96, "ωB97M-V": 2.02, "spread": "0.45 eV (23%)"}, "desorption_barrier_of_the_by_product_eV": {"r²SCAN+rVV10": 1.73, "rev-vdW-DF2": 1.62, "optB88-vdW": 1.71, "HSE06-D3(BJ)": 1.57, "ωB97M-V": 1.57, "spread": "0.16 eV (9%)"}, "vibrations": "calculated", "log10_prefactor_per_second_at_250_C": 12.2, "notes_on_the_results": {"doubts": ["A stretch of its way has no located saddle, and a higher one may lie there."]}}}}, "inhibitor_on_the_clean_surfaces": {"O-covered W": {"cell": "1.13 nm², 72 atoms before the gas, 3×3 k-points and 540 eV", "whole_molecule": {"held_by": "1 bond between its S and the face's W", "shortest_distances_Å": {"its S to the face's W": 2.59}, "bader_charge_of_the_bound_molecule_e": 0.12, "binding_energy_eV": {"r²SCAN+rVV10": -1.39, "rev-vdW-DF2": -1.23, "optB88-vdW": -1.33, "spread": "0.16 eV (12%)"}, "vibrations": "calculated", "desorption": {"log10_prefactor_per_second_at_250_C": 17.8, "log10_rate_constant_per_second": {"r²SCAN+rVV10": [2.4, 5.3, 7.3], "rev-vdW-DF2": [4.3, 6.9, 8.6], "optB88-vdW": [3.1, 5.9, 7.8], "spread": [1.9, 1.6, 1.3]}}}, "fastest_reaction_by_r²SCAN+rVV10_at_250_C": {"equation": "BuSH → SBu* + H*, by S–H scission, on the face's metal atoms", "doubts": ["Some of these results are doubtful; see the notes after them."], "sort": "scission of its S–H bond on the face's metal atoms", "lengths_at_its_top_Å": {"S–H, parting": 1.48}, "bader_charge_of_the_gas's_atoms_at_its_end_e": -0.8, "reaction_energy_eV": {"r²SCAN+rVV10": -2.71, "rev-vdW-DF2": -2.39, "optB88-vdW": -2.34, "spread": "0.37 eV (14%)"}, "vibrations": "calculated", "log10_prefactor_per_second_at_250_C": 12.8, "notes_on_the_results": {"doubts": ["Its reaction energy is that of a lower form of the product, to which no way was calculated."]}}, "other_reactions": [{"equation": "BuSH → SBu* + H*, by S–H scission, with the H going to the face's O", "r²SCAN+rVV10": {"reaction_energy_eV": -1.65}}]}, "SiOCH": {"whole_molecule": {"held_by": "1 hydrogen bond between its S and the face's H and 1 hydrogen bond between its H and the face's O", "shortest_distances_Å": {"its S to the face's H": 2.22, "its H to the face's O": 2.27}, "bader_charge_of_the_bound_molecule_e": 0.06, "binding_energy_eV": {"r²SCAN+rVV10": -0.76, "rev-vdW-DF2": -0.75, "optB88-vdW": -0.96, "HSE06-D3(BJ)": -0.87, "ωB97M-V": -0.77, "spread": "0.21 eV (28%)"}, "vibrations": "calculated", "desorption": {"log10_prefactor_per_second_at_250_C": 16.9, "log10_rate_constant_per_second": {"r²SCAN+rVV10": [9.3, 10.8, 11.7], "rev-vdW-DF2": [9.4, 10.8, 11.8], "optB88-vdW": [6.8, 8.8, 10.1], "HSE06-D3(BJ)": [7.9, 9.6, 10.8], "ωB97M-V": [9.1, 10.6, 11.6], "spread": [2.6, 2.0, 1.7]}}}, "fastest_reaction_by_r²SCAN+rVV10_at_250_C": {"equation": "OH* + BuSH → SBu* + H₂O", "sort": "condensation of its S–H with the face's O–H group", "lengths_at_its_top_Å": {"S–H, parting": 1.76, "Si–O, parting": 1.8, "H–O, forming": 1.11, "Si–S, forming": 2.4}, "reaction_energy_with_the_by_product_in_the_gas_eV": {"r²SCAN+rVV10": 0.29, "rev-vdW-DF2": 0.25, "optB88-vdW": 0.14, "HSE06-D3(BJ)": 0.13, "ωB97M-V": 0.24, "spread": "0.16 eV (55%)"}, "desorption_barrier_of_the_by_product_eV": {"r²SCAN+rVV10": 0.32, "rev-vdW-DF2": 0.26, "optB88-vdW": 0.31, "HSE06-D3(BJ)": 0.26, "ωB97M-V": 0.28, "spread": "0.06 eV (19%)"}, "vibrations": "calculated and estimated", "log10_prefactor_per_second_at_250_C": 11.5}, "other_reactions": [{"equation": "BuSH → SBu* + H*, by S–H scission, opening one of the face's Si–O bonds", "r²SCAN+rVV10": {"reaction_energy_eV": -0.4}, "notes_on_the_results": {"doubts": ["At 250 °C its product mostly falls back."]}}]}}, "inhibitor_layers": {"O-covered W": {"form": "a layer of C₄H₉S from BuSH, held by S–W bonds (BuSH → C₄H₉S* + ½ H₂)", "molecules_in_the_cell": 9, "molecules_per_nm2": 5.3, "height_Å": 6.5, "bonds_to_the_face": {"S–W": {"for_each_molecule": 2.7, "mean_Å": 2.54}}, "share_of_the_face_hidden_from_above": 0.99, "widest_opening_from_above_Å": 0.4, "widest_opening_with_one_missing_Å": 2.2, "energy_of_adding_the_first_eV": {"r²SCAN+rVV10": -2.25, "rev-vdW-DF2": -2.02, "optB88-vdW": -2.05, "spread": "0.23 eV (10%)"}, "loss_by_heat": {"doubts": ["Some of these results are doubtful; see the notes after them."], "vibrations": "calculated and estimated", "log10_rate_of_crossing_its_top_per_molecule_per_second": {"r²SCAN+rVV10": [3.5, 5.4, 6.8], "rev-vdW-DF2": [2.0, 4.3, 5.8], "optB88-vdW": [2.5, 4.6, 6.1], "spread": [1.5, 1.1, 1.0]}, "notes_on_the_results": {"doubts": ["By r²SCAN+rVV10 at 250 °C its product mostly falls back, so its rate of crossing is an upper limit on its decomposing by this path.", "Its product is only a shoulder just past the saddle, and no settled form of it was found.", "In C₄H₉S* → C₄H₉* + S* nothing was followed to the gas. Its products lie where the path ended, which may be far above their lowest places. So the molecule may decompose nearly as fast as it crosses that top.", "The layer is crowded, in that its weakest molecule gains 1.0 eV less than a lone one in r²SCAN+rVV10. Any one molecule's loss can relieve that, so a fast loss may only thin the layer."]}}}, "SiOCH": {"no_layer": "No layer was built, since by r²SCAN+rVV10 the whole molecule leaves within a second even at 100 °C, and no reaction that was found would leave a lasting product within an hour at 1 kPa and up to 400 °C."}}, "precursor_on_a_full_layer": {"O-covered W": {"note": "These take the layer as given, though r²SCAN+rVV10 doesn't show it to stay at 150 or 250 or 350 °C.", "cell": "1.70 nm², with 234 atoms in the slab and its layer, 2×2 k-points and a cutoff of 540 eV", "not_searched": ["The clean face's reaction Ru(EtCp)₂ → Ru(EtCp)* + EtCp* wasn't searched here.", "The clean face's reaction Ru(EtCp)₂ → C₁₄H₁₇Ru* + H*, by C–H scission, with the H going to the face's O wasn't searched here."], "whole_molecule": {"held_by": "no bond or hydrogen bond, going by distances", "shortest_distances_Å": {"its C to an inhibitor's H": 2.71}, "height_of_its_Ru_above_the_undisturbed_layer's_highest_heavy_atom_Å": 2.5, "bader_charge_of_the_bound_molecule_e": 0.02, "binding_energy_eV": {"r²SCAN+rVV10": -0.66, "rev-vdW-DF2": -0.54, "optB88-vdW": -0.82, "spread": "0.28 eV (42%)"}, "vibrations": "estimated", "desorption": {"log10_prefactor_per_second_at_250_C": 18.2, "log10_rate_constant_per_second": {"r²SCAN+rVV10": [11.8, 13.0, "at once"], "rev-vdW-DF2": ["at once", "at once", "at once"], "optB88-vdW": [9.8, 11.5, 12.5]}}}}}, "precursor_on_a_layer_with_one_molecule_missing": {"O-covered W": {"note": "These take the layer as given, though r²SCAN+rVV10 doesn't show it to stay at 150 or 250 or 350 °C.", "cell": "1.70 nm², with 220 atoms in the slab and its layer, 2×2 k-points and a cutoff of 540 eV", "not_searched": ["The clean face's reaction Ru(EtCp)₂ → Ru(EtCp)* + EtCp* wasn't searched here.", "The clean face's reaction Ru(EtCp)₂ → C₁₄H₁₇Ru* + H*, by C–H scission, with the H going to the face's O wasn't searched here.", "The products of scission of one of its C–H bonds on the face's metal atoms didn't keep their bonds as DFT relaxed them."], "whole_molecule": {"held_by": "no bond or hydrogen bond, going by distances", "shortest_distances_Å": {"its Ru to an inhibitor's H": 3.05}, "height_of_its_Ru_above_the_undisturbed_layer's_highest_heavy_atom_Å": 1.4, "bader_charge_of_the_bound_molecule_e": 0.02, "binding_energy_eV": {"r²SCAN+rVV10": -0.78, "rev-vdW-DF2": -0.65, "optB88-vdW": -0.92, "spread": "0.27 eV (35%)"}, "vibrations": "estimated", "desorption": {"log10_prefactor_per_second_at_250_C": 18.2, "log10_rate_constant_per_second": {"r²SCAN+rVV10": [10.3, 11.8, 12.8], "rev-vdW-DF2": [11.8, "at once", "at once"], "optB88-vdW": [8.6, 10.4, 11.7], "spread": [3.2, null, null]}}}, "notes_on_the_results": {"doubts": ["The search met a form of the layer that lies 0.23 eV below the one that it was given, and its energies count from that."]}}}, "comparison": {"about": "These are calculated steps on ideal slabs, and no forecast of whether or where a film grows, even where the methods agree. A rule that we built on such steps called 22 of 50 published cases of selective deposition rightly (44%), where always saying “no selectivity” gets 25. What follows comes from the same states as the rates above. The precursor's uptake is how often an empty site gains it for at least a second. Where the bound molecule stays that long, every collision is assumed to count, less any that a calculated saddle before that state turns back. Otherwise it's the collisions times the chance of its likeliest reaction that leaves its central atom there. It has a range where a product can fall back or carry that atom off, or where the whole molecule, if it ignored its neighbours, would fill most sites but leaves within a second, as the further step that uses that state up takes a second or no time. Where r²SCAN+rVV10 has a by-product leave within that second, its calculated exit is the further step, and gives no range. By our own criterion the inhibitor stays where a lone molecule takes the layer's form within 100 s at 100 Pa, and then can't return to the gas within a second. A form that loses an H to a metal, or an acidic one to a bare metallic nitride's N or a metal's adsorbed O (whose hop to the metal is assumed), stays instead unless it's over 0.2 eV uphill in free energy, with that H adsorbed or gone as H₂ at 0.1 Pa, and always where we lack the H's energy. The layer is then taken to be complete, unless heat removes one of its molecules, or takes one over the top of a scission on a metal (other than a β hydrogen's), within a second, which may only thin it, and the precursor then has no rate. Nor has it where a form that wouldn't last crosses such a top, or loses one of two fragments other than H, sooner than it returns to the gas. Otherwise, where no form stays the surface is taken to be clean, though a few molecules may still break there, and where only another form does, whose layer wasn't calculated, the precursor has no rate. A layer is full by our own cut-off on what a further molecule gains, and a missing molecule's site is as it was before the inhibitor came. Further bonds, cross-links and reactions of a molecule's leftover ligands are left out, and only a few sorts of loss were searched. A form that has given off a by-product is assumed not to return, though on a hydroxylated oxide it might, by taking a neighbouring OH's proton.", "the_inhibitor's_fate": {"O-covered W": {"r²SCAN+rVV10": ["thins or decomposes", "thins or decomposes", "thins or decomposes"], "rev-vdW-DF2": ["may decompose", "thins or decomposes", "thins or decomposes"], "optB88-vdW": ["may decompose", "thins or decomposes", "thins or decomposes"]}, "SiOCH": {"r²SCAN+rVV10": ["reacts too slowly to stay", "reacts too slowly to stay", "reacts too slowly to stay"], "rev-vdW-DF2": ["reacts too slowly to stay", "reacts too slowly to stay", "reacts too slowly to stay"], "optB88-vdW": ["reacts too slowly to stay", "reacts too slowly to stay", "reacts too slowly to stay"], "HSE06-D3(BJ)": ["reacts too slowly to stay", "reacts too slowly to stay", "reacts too slowly to stay"], "ωB97M-V": ["reacts too slowly to stay", "reacts too slowly to stay", "reacts too slowly to stay"]}}, "log10_of_the_precursor's_uptake_on_O-covered W_over_that_on_SiOCH": {"without the inhibitor": {"r²SCAN+rVV10": ["18.8 to 22.8", 18.4, 15.0], "rev-vdW-DF2": ["17.7 to 21.9", "15.7 to 17.1", "12.6 to 13.8"], "optB88-vdW": ["14.3 to 17.9", 14.0, "11.1 to 12.1"], "spread": [4.9, 4.4, 3.9]}}, "at_250_C": {"without the inhibitor": "By r²SCAN+rVV10, on O-covered W the precursor is taken up by reacting (Ru(EtCp)₂ → C₁₄H₁₇Ru* + H*, by C–H scission, on the face's metal atoms), at about 10^4 s⁻¹. On O-covered W that holds only if the H that it loses doesn't return. On SiOCH the precursor is taken up by reacting (O–H* + Ru(EtCp)₂ → O–Ru(EtCp)* + EtCpH), at under 10^-10 s⁻¹. On SiOCH part of that reaction's way has no calculated top, so the rate may be too high. Its calculated uptake is at least tenfold faster on O-covered W by all 3 methods."}}, "run_times": {"about": "Measured hours of all the calculations that this pair draws on, most of which other records share. A card is a GPU.", "programs": ["dft", "dft", "PET-MAD-S 1.6.0", "dft-python", "simple-dftd3 1.7"], "r²SCAN+rVV10": {"core_hours": 2470.79, "card_hours": 0.04}, "rev-vdW-DF2": {"core_hours": 219.53}, "optB88-vdW": {"core_hours": 189.4}, "HSE06-D3(BJ)": {"core_hours": 0.17, "card_hours": 0.06}, "ωB97M-V": {"core_hours": 0.43, "card_hours": 0.14}, "searches, and other runs": {"core_hours": 755.73, "card_hours": 0.21}}}